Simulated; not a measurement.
{"formula": "Ca3NiCu2", "space_group": "Pnma", "property": "plasma frequency and Fermi velocity", "method": {"name": "r²SCAN", "program": "The DFT code and BoltzTraP2 26.3.1", "known_error": "In our tests on 28 metals, its plasma frequencies missed the measured ones by 13% in the median and were mostly too high, most of all in the magnets Fe and FeSn, at 1.7 and 2.6 times the measured."}, "notes": ["BoltzTraP2 interpolated the bands from 1188 irreducible k-points. The sums over the Fermi surface are at 300 K, without spin–orbit coupling. The plasma frequency is Drude's, unscreened. All electrons are taken to have one mean free path λ, which isn't calculated. Correlations that make electrons heavier are left out."], "structure": {"cell": {"a": 11.619, "b": 4.074, "c": 11.806}, "sites": [["Ca", "4c", 0.0584, 0.25, 0.1261], ["Ca", "4c", 0.2125, 0.25, 0.8001], ["Ca", "4c", 0.3854, 0.25, 0.0543], ["Ni", "4c", 0.125, 0.25, 0.3696], ["Cu", "4c", 0.2942, 0.25, 0.4855], ["Cu", "4c", 0.467, 0.25, 0.8157]], "relaxed_in": "r²SCAN", "starting_structure": "a calculated one from the Alexandria database"}, "values": {"plasma_frequency_eV": 2.28, "rms_fermi_velocity_1e5_m_per_s": 2.92, "resistivity_times_mean_free_path_1e-16_ohm_m2": 30.4, "lowest_plasma_frequency_eV": 2.11, "highest_plasma_frequency_eV": 2.58, "resistivity_times_mean_free_path_along_best_axis_1e-16_ohm_m2": 25.2, "resistivity_times_mean_free_path_along_worst_axis_1e-16_ohm_m2": 34.5}, "ground_state": {"method": "r²SCAN", "program": "dft", "energy_above_hull_meV_per_atom": 26, "magnetic_order": "none"}, "notes_on_the_results": {"notes": ["The plasma frequency is 2.58 eV along b, 2.12 along c and 2.11 along a, with a root mean square of 2.28. On their own k-mesh, these sums have 0.54 states per eV and atom at the Fermi level.", "The resistivity times λ is 25.2 × 10⁻¹⁶ Ω m² along b, 33.2 along a and 34.5 along c, with a harmonic mean of 30.4."]}, "run_times": {"this_property": ["r²SCAN single point with band energies, 11 runs (24 atoms, 90 k-points): from 79 s (bands at 32 k-points) to 3.5 min (bands at 320 k-points) on 16 vCPUs (Intel Xeon), summing to 24 min.", "BoltzTraP2, band interpolation and Boltzmann transport, 5 runs (24 atoms): from 3 s (12 bands, 32 irreducible k-points) to 12 s (12 bands, 1,188 irreducible k-points) on 4 vCPUs (AMD EPYC), summing to 26 s.", "Together these used 6.5 vCPU-hours."]}}